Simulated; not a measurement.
{"formula": "Y3ScPt12", "space_group": "P4/mmm", "property": "electric field gradients and quadrupole couplings", "method": {"name": "r²SCAN", "program": "dft", "known_error": "These runs use's own PAW data, which differ from the ground state's."}, "notes": ["The gradients are for atoms at rest. Vzz is the tensor's principal value of largest size. A coupling is the size of eQVzz/h, for the isotope's tabulated quadrupole moment Q (Stone, IAEA, INDC(NDS)-0833, 2021). A site's number counts its element's sites in the structure's order.", "Spin–orbit coupling is left out, which can move the gradients at and beside Pt. In our tests it moved some heavy elements' by next to nothing, and Bi's in Bi₂Se₃ by over half."], "caution": "Some of these results are doubtful; see the notes after them.", "values": {"sites": {"Y1": {"Vzz_1e21_V_per_m2": 0.01}, "Y2": {"Vzz_1e21_V_per_m2": null}, "Sc": {"Vzz_1e21_V_per_m2": -0.29, "asymmetry": 0.0, "isotope": "45Sc", "quadrupole_coupling_size_MHz": 1.53, "highest_NQR_line_MHz": 0.327}, "Pt1": {"Vzz_1e21_V_per_m2": -10.8, "asymmetry": 0.0, "Vzz_axis": "along c"}, "Pt2": {"Vzz_1e21_V_per_m2": -3.4, "asymmetry": 0.0, "Vzz_axis": "along c"}, "Pt3": {"Vzz_1e21_V_per_m2": -11.2, "asymmetry": 0.0, "Vzz_axis": "along c"}, "Pt4": {"Vzz_1e21_V_per_m2": -9.72, "asymmetry": 0.09, "Vzz_axis": "at right angles to c"}, "Pt5": {"Vzz_1e21_V_per_m2": -8.48, "asymmetry": 0.08, "Vzz_axis": "at right angles to c"}}}, "structure": {"cell": {"a": 4.067, "c": 16.278}, "sites": [["Y", "1a", 0, 0, 0], ["Y", "2g", 0, 0, 0.2534], ["Sc", "1b", 0, 0, 0.5], ["Pt", "1c", 0.5, 0.5, 0], ["Pt", "1d", 0.5, 0.5, 0.5], ["Pt", "2h", 0.5, 0.5, 0.2542], ["Pt", "4i", 0, 0.5, 0.1271], ["Pt", "4i", 0, 0.5, 0.3817]], "relaxed_in": "r²SCAN", "starting_structure": "a calculated one from the Alexandria database"}, "ground_state": {"method": "r²SCAN", "program": "dft", "energy_above_hull_meV_per_atom": 4, "magnetic_order": "none"}, "notes_on_the_results": {"notes": ["In 10²¹ V/m², Vzz comes out as +0.24 (asymmetry 0.00) at Y2. That isn't given as a value, since it changes much with the k-points.", "At Pt2, a coarser mesh of k-points changes the gradient by 9%.", "By Löwdin's projections in the DFT code, Pt1's d orbitals hold 9.02 electrons, and dxy + dx²−y² − (dxz + dyz)/2 − dz² is +0.06, with z along the axis of Vzz; Pt3's d orbitals hold 9.02 electrons, and dxy + dx²−y² − (dxz + dyz)/2 − dz² is +0.06, with z along the axis of Vzz; Pt4's d orbitals hold 9.01 electrons, and dxy + dx²−y² − (dxz + dyz)/2 − dz² is +0.06, with z along the axis of Vzz. These counts move charge from anions to cations, so they compare only between sites with like neighbours, and to about 0.03 electron. A positive imbalance makes Vzz more positive, but uneven p orbitals, which aren't counted, often outweigh it.", "The gradient at Pt1, Pt2, Pt3, Pt4 and Pt5 is what is left of large parts that cancel.", "At Y1 and Sc, a coarser mesh of k-points may change the gradient by up to a quarter, or by 0.04 × 10²¹ V/m² where it is small.", "We haven't compared a gradient at Pt1, Pt2, Pt3, Pt4 and Pt5 with measurement, so the known error doesn't cover it.", "At Y1 the asymmetry comes out as 0.00. Only Vzz is given as a value, and it shows only that the gradient is near zero, since in a metal so small a one may be mostly the k-mesh's noise."]}, "run_times": {"this_property": ["r²SCAN single point with electric field gradients (16 atoms, 676 k-points): 83 s on 4 vCPUs (Intel Xeon).", "r²SCAN single point with electric field gradients on a coarser k-mesh as a check (16 atoms, 324 k-points): 39 s on 4 vCPUs (Intel Xeon).", "r²SCAN single point (16 atoms, 768 k-points): 48 s on 16 vCPUs (Intel Xeon).", "Together these used 21 vCPU-minutes."]}}